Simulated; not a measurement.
{"formula": "CuAlS2", "space_group": "I-42d", "property": "core-level shift in X-ray photoemission", "of": {"line": "Cu 2p", "reference": "copper, in space group 225"}, "method": {"name": "r²SCAN without spin–orbit coupling, with a core electron taken out of one atom in a supercell of 64 atoms, and the valence electrons relaxed (ΔSCF). Our own script subtracts the reference crystal's result", "program": "VASP 6.6.1, with our DFT code and pydefect 0.10.1 for a charged supercell's images", "known_error": "In our tests on 31 lines of mostly covalent crystals with a gap and no oxygen or halogen, it missed the measured shifts by 0.3 eV on average, usually too high, and by about 0.9 in diamond, AlN and ZnS, while in ionic oxides most shifts were about 1 eV too high."}, "notes": ["The hole leaves the supercell charged. The screening part includes a correction of +0.33 eV for its periodic images, with the electrons' permittivity of 5.9 to 6.0 that our DFT code gives in r²SCAN.", "Counted from the valence band's top, as the known error's measurements of such crystals are too, a shift tells as much of that top as of the atom's charge. Counted from the Fermi level, as most spectra are, the line would lie higher by up to that top's real distance from the conduction band. The top is r²SCAN's, whose error differs between kinds of state, so a small shift between two crystals with unlike tops may be the functional's.", "A positive shift is a higher binding energy than the reference's. The initial-state part is from the level's depth in the ground state, and the screening part is positive where the hole is screened less well than in the reference. Satellites, vibrations and surfaces are left out.", "The level's depth is from the crystal's own cell, and the screening part from two runs of the supercell with the same settings, with the hole and without. There the hole's atom is a species of its own, and the others may have softer PAW files.", "The reference was calculated at its measured structure.", "The remaining notes are on the crystal's structure and ground state.", "r²SCAN puts Cu's and Ag's filled d levels too high, so such a compound's gap is typically 0.6 to 1.1 eV too narrow, and can close."], "structure": {"cell": {"a": 5.295, "c": 10.475}, "sites": [["Cu", "4a", 0, 0, 0], ["Al", "4b", 0, 0, 0.5], ["S", "8d", 0.2569, 0.25, 0.125]], "relaxed_in": "r²SCAN", "starting_structure": "a measured one from the Crystallography Open Database"}, "values": {"binding_energy_from_the_valence_band_top_eV": 932.27, "binding_energy_shift_eV": -0.43, "initial_state_part_eV": -1.68, "screening_part_eV": 1.24, "counted_from": "the valence band's top", "reference_counted_from": "the Fermi level"}, "ground_state": {"method": "r²SCAN", "program": "our DFT code", "energy_above_hull_meV_per_atom": 0, "magnetic_order": "none"}, "run_times": {"this_property": ["Our DFT code, r²SCAN DFPT permittivity and Born charges with their ground state (8 atoms, 147 k-points, 147-point k-mesh for the density and further k-points of its own for the field's response): 8 s on 16 vCPUs (AMD EPYC).", "pydefect, image-charge correction: 1 s on 4 vCPUs (AMD EPYC).", "Its runs, timed or not, include those on its reference."]}}